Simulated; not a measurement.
{"formula": "Ca3PdSn5", "space_group": "P-62m", "property": "plasma frequency and Fermi velocity", "method": {"name": "r²SCAN", "program": "The DFT code and BoltzTraP2 26.3.1", "known_error": "In our tests on 28 metals, its plasma frequencies missed the measured ones by 13% in the median and were mostly too high, most of all in the magnets Fe and FeSn, at 1.7 and 2.6 times the measured."}, "notes": ["BoltzTraP2 interpolated the bands from 209 irreducible k-points. The sums over the Fermi surface are at 300 K, without spin–orbit coupling. The plasma frequency is Drude's, unscreened. All electrons are taken to have one mean free path λ, which isn't calculated. Correlations that make electrons heavier are left out."], "structure": {"cell": {"a": 7.755, "c": 4.51}, "sites": [["Ca", "3f", 0.3944, 0, 0], ["Pd", "1a", 0, 0, 0], ["Sn", "2d", "1/3", "2/3", 0.5], ["Sn", "3g", 0.7648, 0, 0.5]], "relaxed_in": "r²SCAN", "starting_structure": "a calculated one from the Alexandria database"}, "values": {"plasma_frequency_eV": 4.25, "rms_fermi_velocity_1e5_m_per_s": 6.97, "resistivity_times_mean_free_path_1e-16_ohm_m2": 20.2, "lowest_plasma_frequency_eV": 3.59, "highest_plasma_frequency_eV": 4.54, "resistivity_times_mean_free_path_along_best_axis_1e-16_ohm_m2": 18.4, "resistivity_times_mean_free_path_along_worst_axis_1e-16_ohm_m2": 25.1}, "ground_state": {"method": "r²SCAN", "program": "dft", "energy_above_hull_meV_per_atom": 25, "magnetic_order": "none"}, "notes_on_the_results": {"notes": ["The plasma frequency is 4.54 eV in the ab plane and 3.59 along c, with a root mean square of 4.25. On their own k-mesh, these sums have 0.37 states per eV and atom at the Fermi level.", "The resistivity times λ is 18.4 × 10⁻¹⁶ Ω m² in the ab plane and 25.1 along c, with a harmonic mean of 20.2."]}, "run_times": {"this_property": ["r²SCAN single point with band energies (9 atoms, 225 k-points, bands at 42 k-points): 24 s on 4 vCPUs (AMD EPYC).", "r²SCAN single point with band energies, 4 runs (9 atoms, 225 k-points): from 11 s (bands at 209 k-points) to 24 s (bands at 320 k-points) on 16 vCPUs, summing to 74 s.", "BoltzTraP2, band interpolation and Boltzmann transport, 3 runs (9 atoms, 7 bands): from 8 s (42 irreducible k-points) to 11 s (209 irreducible k-points) on 4 vCPUs (AMD EPYC), summing to 27 s.", "Together these used 23 vCPU-minutes."]}}